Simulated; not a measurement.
{"formula": "Sr2Rh3AgSn4", "space_group": "P-4m2", "property": "optical response and colour of a metal", "method": {"name": "r²SCAN", "program": "dft", "known_error": "In our tests on 21 metals, its reflectance near 633 nm missed the measured one by 4 percentage points in the median, but by 19 to 28 in copper, TiN and AuAl₂, and in an earlier test by 38 in VN."}, "notes": ["The spectrum is that of independent particles, without local fields or spin–orbit coupling. The free electrons' damping isn't calculated, but taken as 0.1 eV. The transitions between bands are smeared by 0.1 eV, and their lifetimes, which would smooth peaks and dips, are left out.", "A reflectance is a flat surface's at normal incidence, and the colour is that of its mirror reflection in daylight. They and ε are means over polarisations. The film is free-standing and has that mean ε, and the sunlight is AM1.5G. The sphere is far smaller than the wavelength, and a value for a range is a mean over photon energy.", "The lowest plasmon is taken as the first energy at which ε₁ rises through zero with an ε₂ under 2, or under 5 if that zero is sharp. The strongest peak of energy loss can lie far higher. Over 8 eV ε₁ often grazes zero, so the plasmon can be many eV wide, and another zero could have counted. Its energy hasn't been tested against measurement."], "values": {"unscreened_plasma_energy_of_free_electrons_eV": 4.12, "least_unscreened_plasma_energy_over_polarisations_eV": 2.81, "polarisation_of_plasmon_and_onset": "across c", "lowest_plasmon_eV": 11.84, "interband_onset_eV": null, "reflectance_percent": {"450 nm": 43, "550 nm": 58, "633 nm": 59, "650 nm": 60}, "permittivity_at_633_nm": {"ε1": -6.6, "ε2": 11}, "interband_ε2": {"0.5 eV": 97, "0.75 eV": 48, "1 eV": 29, "1.25 eV": 21, "1.5 eV": 13, "2 eV": 11, "3 eV": 6.3, "5 eV": 6.0}, "plasmonic_quality_−ε1/ε2_at_633_nm": 0.6, "colour_CIELAB": {"L*": 80, "a*": 1, "b*": 14, "C*": 14}, "sunlight_absorbed_by_an_opaque_piece_percent": 35, "daylight_through_a_10_nm_film_percent": 44, "width_of_hyperbolic_range_eV": 0.0, "absorption_of_a_small_sphere_in_water_um2_per_um3": {"400 to 700 nm": 32, "700 to 1350 nm": 5.9}, "mean_interband_ε2_from_800_to_2500_nm": 36}, "structure": {"cell": {"a": 4.658, "c": 10.579}, "sites": [["Sr", "2g", 0, 0.5, 0.2473], ["Rh", "1a", 0, 0, 0], ["Rh", "2g", 0, 0.5, 0.6229], ["Ag", "1b", 0.5, 0.5, 0], ["Sn", "1c", 0.5, 0.5, 0.5], ["Sn", "1d", 0, 0, 0.5], ["Sn", "2g", 0, 0.5, 0.8696]], "relaxed_in": "r²SCAN", "starting_structure": "a calculated one from the Alexandria database"}, "ground_state": {"method": "r²SCAN", "program": "dft", "energy_above_hull_meV_per_atom": 52, "magnetic_order": "none"}, "notes_on_the_results": {"notes": ["The free electrons' plasma energy is 4.12 eV (4.6 across c and 2.8 along c). The plasmon is given for light polarised across c, where the crystal conducts best. That polarisation's ε₁ first rises through zero at 3.36 eV, but with an ε₂ of 5.8 that is too damped to count as a plasmon. The lowest zero that is sharp, or has little loss, is the plasmon at 11.84 eV.", "For light polarised across c, the ε₂ of the transitions between bands is already over 1 at 0.3 eV, the lowest energy that is looked at, so no onset is given. A clear window, in which it stays under 1 just above the plasmon, is looked for only where the plasmon lies under 5 eV.", "At 633 nm, depending on the polarisation, it reflects 58% across c and 63% along c, a contrast of 5 points.", "Between 0.5 and 5 eV, a small sphere of it in water absorbs with its most prominent peak at 3.48 eV, where its cross-section for each volume is 49 μm² per μm³ and ε is −0.66 + 5.0i for the polarisation that absorbs most. The sphere's plasmon needs ε₁ near −3.5 and a small ε₂.", "From 3.37 eV to 3.77 eV, ε₁ is negative for one polarisation and positive for another, and that is the widest of several such stretches. But to count as hyperbolic it has to be larger in size than ε₂ in both, and no such range is 0.05 eV wide. Within that stretch it comes nearest at 3.54 eV, where ε is 0.45 + 5.5i across c and −0.38 + 4.9i along c."]}, "run_times": {"this_property": ["r²SCAN single point with independent-particle optics (10 atoms, 256 k-points, 128-point k-mesh for the optics, 168 bands, k·p interpolation between the k-points): 2.7 min on 4 vCPUs (AMD EPYC)."]}}